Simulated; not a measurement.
{"formula": "BaAu2Ga6", "space_group": "P4/mmm", "property": "orbital make-up of the electronic states", "method": {"name": "r²SCAN, with Löwdin's projections of the states", "program": "our DFT code", "known_error": "In our tests on 61 crystals, our DFT code and VASP agreed within 0.05 eV on a centre and 1 point on a share nine times in ten, but another choice of orbitals often changes a share by 10 to 60% of itself, and typically moves a centre by 0.1 eV, or by 0.3 for an early metal's d and 0.7 for a metal's p."}, "notes": ["Our DFT code projects the states on free atoms' orbitals, made orthogonal by Löwdin's method, and our own script averages over energy, so counts and shares are approximate.", "A shell's centre is the mean energy of the middle 80% of its filled states, over all its element's atoms, and its marks are the means around their 10% and 90% points. Its count includes its share of the bonds, so a formally empty shell has one too.", "Energies are from the Fermi level, and states are counted down to −12 eV, or −17 for Ba 5p, Ga 4s and Ga 4p. A shell may have gaps between its marks, so its centre is a mean and needn't be a level. Weight in a distant band can pull a mark far out, and the centre too.", "Densities of states are of both spins, and are converged to about 5%, except beside narrow peaks and in dips. Those at the Fermi level are averaged over about 0.1 eV, so beside a steep edge they take in its tail.", "The rest of the states lies in shells that aren't named, such as most elements' outer s, or in no orbital, as between the atoms. Most metals' empty p shells aren't projected on, so their neighbours' counts and shares take in part of that weight.", "The empty d shell of Ba is projected on for the shares, and not for the counts.", "The d shell of Ba is wide enough to take in part of the neighbours' states, so its weight at the Fermi level can be too high.", "These states are calculated without spin–orbit coupling, which would split Au 5d and Ba 5p."], "values": {"filled_shells": {"Ba 5p": {"electrons_per_atom": 5.9, "centre_eV": -13.6, "lower_mark_eV": -13.7, "upper_mark_eV": -13.0}, "Au 5d": {"electrons_per_atom": 9.6, "centre_eV": -5.01, "lower_mark_eV": -6.2, "upper_mark_eV": -3.3}, "Ga 4s": {"electrons_per_atom": 1.3, "centre_eV": -5.62, "lower_mark_eV": -10.1, "upper_mark_eV": -1.3}, "Ga 4p": {"electrons_per_atom": 2.0, "centre_eV": -3.97, "lower_mark_eV": -9.2, "upper_mark_eV": -0.6}}, "states_at_the_fermi_level_per_eV_per_atom": 0.3, "mean_states_per_eV_per_atom_in_ranges_from_the_fermi_level": {"−1.5 to 0 eV": 0.39, "−0.3 to 0 eV": 0.32, "0 to 0.3 eV": 0.3, "0 to 1.5 eV": 0.31}, "shares_at_the_fermi_level_percent": {"Ga 4p": 55, "Ga 4s": 17, "Ba 5d": 13, "Au 5d": 7, "the rest": 8}, "states_at_the_fermi_level_per_eV_per_atom_of_its_element": {"Ba 5d": 0.36, "Au 5d": 0.098, "Ga 4s": 0.076, "Ga 4p": 0.25}}, "structure": {"cell": {"a": 4.822, "c": 8.044}, "sites": [["Ba", "1a", 0, 0, 0], ["Au", "2h", 0.5, 0.5, 0.1718], ["Ga", "1b", 0, 0, 0.5], ["Ga", "1d", 0.5, 0.5, 0.5], ["Ga", "4i", 0, 0.5, 0.3211]], "relaxed_in": "r²SCAN", "starting_structure": "a calculated one from the Alexandria database"}, "ground_state": {"method": "r²SCAN", "program": "our DFT code", "energy_above_hull_meV_per_atom": 117, "magnetic_order": "none"}, "notes_on_the_results": {"notes": ["Within 1.5 eV of the Fermi level the density of states, per eV and atom and averaged over about 0.1 eV, is highest (0.51) at −1.25 eV. Within 1.5 eV of the Fermi level it is lowest (0.27) at +0.55 eV."]}, "run_times": {"this_property": ["Our DFT code, r²SCAN single point with density of states, 2 runs (9 atoms, 320 k-points, 1,568-point k-mesh for the density of states): 16 to 17 s each on 16 vCPUs.", "Of these, the runs added for the analysis of the shells (methods run: r²SCAN) used 4.3 vCPU-minutes.", "Of these, the runs added for the analysis of the Fermi level (methods run: r²SCAN) used 4.5 vCPU-minutes.", "A calculation may also rest on runs that weren't added for it."]}}